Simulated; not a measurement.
{"formula": "Sr2WN3", "space_group": "C2/c", "property": "electric field gradients and quadrupole couplings", "method": {"name": "r²SCAN", "program": "dft", "known_error": "In our tests on 74 crystals, 83 quadrupole couplings of various elements lay typically 10% from the measured ones, and within 25% four times in five, though small ones can be far off."}, "notes": ["The gradients are for atoms at rest. Vzz is the tensor's principal value of largest size. A coupling is the size of eQVzz/h, for the isotope's tabulated quadrupole moment Q (Stone, IAEA, INDC(NDS)-0833, 2021). A site's number counts its element's sites in the structure's order.", "Spin–orbit coupling is left out, which can move the gradients at and beside W. In our tests it moved some heavy elements' by next to nothing, and Bi's in Bi₂Se₃ by over half.", "We haven't compared a gradient at W with measurement, so the known error doesn't cover it."], "caution": "Some of these results are doubtful; see the notes after them.", "structure": {"cell": {"a": 5.6, "b": 11.315, "c": 12.586, "beta": 94.86}, "sites": [["Sr", "8f", 0.2252, 0.2019, 0.3542], ["Sr", "8f", 0.2369, 0.1128, 0.9275], ["W", "8f", 0.2175, 0.501, 0.3286], ["N", "4e", 0, 0.3808, 0.25], ["N", "4e", 0, 0.9934, 0.25], ["N", "8f", 0.2017, 0.3384, 0.8697], ["N", "8f", 0.2503, 0.0849, 0.5461]], "relaxed_in": "r²SCAN", "starting_structure": "a calculated one from the Alexandria database"}, "values": {"sites": {"Sr1": {"Vzz_1e21_V_per_m2": -4.0, "asymmetry": 0.59, "isotope": "87Sr", "quadrupole_coupling_size_MHz": 29.5, "highest_NQR_line_MHz": 4.77}, "Sr2": {"Vzz_1e21_V_per_m2": -5.6, "asymmetry": 0.3, "isotope": "87Sr", "quadrupole_coupling_size_MHz": 41.3, "highest_NQR_line_MHz": 6.83}, "W": {"Vzz_1e21_V_per_m2": -32.6, "asymmetry": 0.18}, "N1": {"Vzz_1e21_V_per_m2": 2.56, "asymmetry": 0.66, "Vzz_axis": "at 86° to its shortest bond (to W)", "isotope": "14N", "quadrupole_coupling_size_MHz": 1.26, "highest_NQR_line_MHz": 1.16}, "N2": {"Vzz_1e21_V_per_m2": 1.86, "asymmetry": 0.08, "Vzz_axis": "at 64° to its shortest bond (to W)", "isotope": "14N", "quadrupole_coupling_size_MHz": 0.919, "highest_NQR_line_MHz": 0.707}, "N3": {"Vzz_1e21_V_per_m2": -3.17, "asymmetry": 0.86, "Vzz_axis": "at 23° to its shortest bond (to W)", "isotope": "14N", "quadrupole_coupling_size_MHz": 1.57, "highest_NQR_line_MHz": 1.51}, "N4": {"Vzz_1e21_V_per_m2": 2.15, "asymmetry": 0.85, "Vzz_axis": "at 89° to its shortest bond (to W)", "isotope": "14N", "quadrupole_coupling_size_MHz": 1.06, "highest_NQR_line_MHz": 1.02}}}, "ground_state": {"method": "r²SCAN", "program": "dft", "energy_above_hull_meV_per_atom": 78, "magnetic_order": "none"}, "notes_on_the_results": {"notes": ["By Löwdin's projections, N1's p orbital along the axis of Vzz holds 1.34 electrons, and the two across it 1.42 each on average; N3's p orbital along the axis of Vzz holds 1.45 electrons, and the two across it 1.35 each on average; N4's p orbital along the axis of Vzz holds 1.34 electrons, and the two across it 1.38 each on average. These counts move charge from anions to cations, so they compare only between sites with like neighbours, and to about 0.03 electron. In our tests an imbalance of under 0.2 electron followed the gradient poorly.", "At Sr1, Sr2 and W, a coarser mesh of k-points may change the gradient by up to a quarter, or by 0.04 × 10²¹ V/m² where it is small.", "Where the asymmetry is near 1, Vzz's sign and axis say little.", "The remaining notes are on the crystal's structure and ground state.", "Another structure of this formula, one built by analogy with a form of Sr₂CrN₃, in space group P-1, lies 46 meV per atom below the crystal."]}, "run_times": {"this_property": ["r²SCAN single point with electric field gradients, 2 runs (24 atoms): 21 s (480 k-points) and 21 s (240 k-points) on 16 vCPUs (AMD EPYC).", "r²SCAN single point (24 atoms, 240 k-points): 33 s on 16 vCPUs (AMD EPYC).", "Together these used 20 vCPU-minutes."]}}